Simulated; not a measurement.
{"formula": "CaMgIr4", "space_group": "F-43m", "property": "relaxed structure and formation energy", "method": {"name": "r²SCAN", "program": "our DFT code", "known_error": "On alloys and other crystals with few anions or none in our tests, it missed measured formation enthalpies by 0.05 eV per atom and volumes by 1.5% on average. Its competing phases and elements may have used any of our builds. Put on one zero, their energies agreed within 0.13 meV per atom in nine of ten, but about one magnetic run in fifty ended in another state."}, "notes": ["A learned potential took the relaxation's first steps, and DFT finished it. No distortion of lower symmetry was looked for, except any that an order of spins or orbitals brings, so the crystal may be unstable against one.", "The values with spin–orbit coupling rest on a further run, with no atom moved and the spins started along c. All the others leave it out. In our tests on six compounds, our DFT code and VASP differed by 0.01 eV per atom on average in the coupling's effect on the formation energy.", "The hull is built from a list of measured and predicted phases of these elements, in the same method. Most of those were relaxed by a learned potential and then loosely by DFT, which in a few left the potential's cell as it was.", "In our tests the cohesive energies of 22 transition metals missed by 0.4 eV per atom on average, and a compound carries its elements' errors in proportion.", "The states at the Fermi level are averaged over about 0.1 eV.", "The formation energy is relative to fcc Ca, hcp Mg and fcc Ir.", "Our list of phases has no other structure of this formula, so none was compared."], "caution": "Some of these results are doubtful; see the notes after them.", "values": {"formation_energy_eV_per_atom": -0.368, "energy_above_hull_meV_per_atom": 71, "cohesive_energy_eV_per_atom": 5.75, "band_gap_eV": 0.0, "states_at_fermi_level_per_eV_per_atom": 0.55, "unenhanced_sommerfeld_coefficient_mJ_per_K2_per_mol_of_atoms": 1.31, "density_g_per_cm3": 13.51, "volume_Å3_per_atom": 17.07, "magnetic_order": "ferromagnetic", "kind_of_order_is_decided_in_this_method": true, "net_moment_μB_per_formula_unit": 0.91, "formation_energy_with_spin_orbit_eV_per_atom": -0.384, "band_gap_with_spin_orbit_eV": 0.0, "states_at_fermi_level_with_spin_orbit_per_eV_per_atom": 0.88, "dimensions_of_bonding": 3, "is_polar": false, "nearest_neighbours_Å": {"Ir–Ir": 2.62, "Ca–Ir": 3.08, "Mg–Ir": 3.08}, "neighbours": {"Ca": "12 Ir at 3.08 Å and 4 Mg at 3.22 Å", "Mg": "12 Ir at 3.08 Å and 4 Ca at 3.22 Å", "Ir": "6 Ir (3 at 2.62 and 3 at 2.63 Å), 3 Mg at 3.08 Å and 3 Ca at 3.08 Å [icosahedron]"}, "lowest_mixture_of_other_formulas": [{"formula": "CaIr2", "space_group": "P6_3/mmc", "share_of_atoms": 0.5, "formation_energy_eV_per_atom": -0.545, "structure_is_by_analogy": true}, {"formula": "Mg2Ir3", "space_group": "C2/m", "share_of_atoms": 0.278, "formation_energy_eV_per_atom": -0.377, "structure_is_from": "the Materials Project"}, {"formula": "MgIr3", "space_group": "Imm2", "share_of_atoms": 0.222, "formation_energy_eV_per_atom": -0.28, "structure_is_by_analogy": true}], "energy_above_that_mixture_meV_per_atom": 71}, "structure": {"cell": {"a": 7.427}, "sites": [["Ca", "4a", 0, 0, 0], ["Mg", "4c", 0.25, 0.25, 0.25], ["Ir", "16e", 0.6248, 0.6248, 0.6248]], "relaxed_in": "r²SCAN", "before_relaxation": {"source": "a calculated one from the Alexandria database", "space_group": "F-43m", "cell": {"a": 7.482}, "sites": [["Ca", "4a", 0, 0, 0], ["Mg", "4c", 0.25, 0.25, 0.25], ["Ir", "16e", 0.6248, 0.6248, 0.6248]]}}, "notes_on_the_results": {"notes": ["DFT often gives a metal weak moments that the real one lacks, so this one's may not be real.", "Spin–orbit coupling's change in the states at the Fermi level is so large that it may come from a sharp peak in the density of states, and is then unreliable.", "Spin–orbit coupling takes its largest spin moment from 0.23 to 0.13 μB."]}, "run_times": {"relaxation_and_ground_state": ["The learned potential PET-MAD, first guess at the structure, which DFT may not use (6 atoms): 13 s on 4 vCPUs (AMD EPYC).", "Our DFT code, r²SCAN single point, 12 runs: from 6 s (6 atoms, 5×5×5 k-mesh, spin-polarised) to 43 s (12 atoms, 256 k-points, spin-polarised, light settings) on 4 vCPUs (AMD EPYC), summing to 3.3 min.", "Our DFT code, r²SCAN single point (12 atoms, 216 k-points, spin-polarised, light settings): 10 s on 16 vCPUs (AMD EPYC).", "Our DFT code, r²SCAN relaxation (6 atoms, 7×7×7 k-mesh, spin-polarised, 4 steps): 17 s on 4 vCPUs (AMD EPYC).", "Our DFT code, r²SCAN single point with band energies (6 atoms, 1,024 k-points, bands at 83 k-points, spin-polarised): 25 s on 4 vCPUs (AMD EPYC).", "Our DFT code, r²SCAN single point with density of states (6 atoms, 6×6×6 k-mesh, 12×12×12 k-mesh for the density of states, spin-polarised): 20 s on 4 vCPUs (AMD EPYC).", "Our DFT code, r²SCAN+SOC single point with density of states (6 atoms, 6×6×6 k-mesh, 12×12×12 k-mesh for the density of states): 28 s on 16 vCPUs (AMD EPYC).", "Together these used 28 vCPU-minutes."]}}